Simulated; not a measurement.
{"formula": "PdAlCrO6", "space_group": "P4_2nm", "property": "electric field gradients and quadrupole couplings", "method": {"name": "r²SCAN", "program": "dft", "known_error": "In our tests on 74 crystals, none a known magnet or with a U, 83 quadrupole couplings lay typically 10% from the measured ones, but small ones can be far off, and in four salts with nearly degenerate d orbitals Fe's Mössbauer splittings were mostly 1.6 to 3 times too large."}, "notes": ["The gradients are for atoms at rest. Vzz is the tensor's principal value of largest size. A coupling is the size of eQVzz/h, for the isotope's tabulated quadrupole moment Q (Stone, IAEA, INDC(NDS)-0833, 2021). A site's number counts its element's sites in the structure's order.", "The gradients are those of the magnetic state, whose order, uneven filling of the orbitals or slight distortion can give a site a gradient or an asymmetry that the structure's symmetry forbids. Where it makes a site's atoms differ, the largest is given. An NQR line leaves out the hyperfine field of that order, which would split it.", "The remaining notes are on the crystal's structure and ground state.", "r²SCAN can choose the wrong magnetic order, or give one to a crystal that really has none."], "caution": "The crystal's structure or ground state is in some doubt; see the notes after the results.", "structure": {"cell": {"a": 4.425, "c": 8.781}, "sites": [["Pd", "2a", 0, 0, 0], ["Al", "2a", 0, 0, 0.3319], ["Cr", "2a", 0, 0, 0.6645], ["O", "4c", 0.1863, 0.1863, 0.5001], ["O", "4c", 0.2014, 0.2014, 0.1737], ["O", "4c", 0.1974, 0.1974, 0.8233]], "relaxed_in": "r²SCAN", "starting_structure": "a calculated one from the Alexandria database"}, "values": {"sites": {"Pd": {"Vzz_1e21_V_per_m2": null}, "Al": {"Vzz_1e21_V_per_m2": -0.73, "asymmetry": 0.25, "Vzz_axis": "along c", "isotope": "27Al", "quadrupole_coupling_size_MHz": 2.57, "highest_NQR_line_MHz": 0.763}, "Cr": {"Vzz_1e21_V_per_m2": 7.9, "asymmetry": 0.47, "isotope": "53Cr", "quadrupole_coupling_size_MHz": 28.7, "highest_NQR_line_MHz": 14.8}, "O1": {"Vzz_1e21_V_per_m2": 8.84, "asymmetry": 0.31, "isotope": "17O", "quadrupole_coupling_size_MHz": 5.47, "highest_NQR_line_MHz": 1.61}, "O2": {"Vzz_1e21_V_per_m2": 9.92, "asymmetry": 0.71, "isotope": "17O", "quadrupole_coupling_size_MHz": 6.14, "highest_NQR_line_MHz": 1.7}, "O3": {"Vzz_1e21_V_per_m2": 8.28, "asymmetry": 0.73, "isotope": "17O", "quadrupole_coupling_size_MHz": 5.13, "highest_NQR_line_MHz": 1.42}}}, "ground_state": {"method": "r²SCAN", "program": "dft", "energy_above_hull_meV_per_atom": 51, "magnetic_order": "antiferromagnetic"}, "notes_on_the_results": {"notes": ["In 10²¹ V/m², Vzz comes out as −0.71 (asymmetry 0.12) at Pd. That isn't given as a value, since it's what is left of large parts that cancel, on which our codes have disagreed.", "By Löwdin's projections, Al's p orbital along the axis of Vzz holds 0.45 electrons, and the two across it 0.43 each on average. These counts move charge from anions to cations, so they compare only between sites with like neighbours, and to about 0.03 electron. In our tests an imbalance of under 0.2 electron followed the gradient poorly.", "The remaining notes are on the crystal's structure and ground state.", "Without a U, the gap in r²SCAN of a compound with moments on an open d shell can be several times too narrow."]}, "run_times": {"this_property": ["r²SCAN single point with electric field gradients (18 atoms, 512 k-points, spin-polarised): 54 s on 16 vCPUs (AMD EPYC).", "r²SCAN single point (18 atoms, 512 k-points, spin-polarised): 52 s on 16 vCPUs (AMD EPYC).", "Together these used 28 vCPU-minutes."]}}